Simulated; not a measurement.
{"formula": "In2ThCl6", "space_group": "P2_1/c", "property": "band gap", "method": {"name": "HSE06, without phonons or spin–orbit coupling, but for the values that name the coupling", "program": "dft"}, "notes": ["HSE06's band edges were sought on its k-mesh, at points where the ground state's bands lie at or near their edges, and where its own levels pointed to a narrower gap. So a place that symmetry doesn't fix is usually taken from those bands, and is only rough.", "The change that spin–orbit coupling makes to the gap is from HSE06 made self-consistent with it.", "Coordinates of k are in the reciprocal axes of the conventional cell."], "caution": "The crystal's structure or ground state is in some doubt; see the notes after the results.", "values": {"band_gap_eV": 4.29, "gap_type": "indirect", "valence_top_at": "near k = (0, 0.33, 0)", "conduction_bottom_at": "zone-boundary point k = (0.5, 0, 0)", "least_direct_gap_eV": 4.4, "least_direct_gap_at": "Γ", "band_gap_with_spin_orbit_eV": 4.24, "least_direct_gap_with_spin_orbit_eV": 4.36}, "structure": {"cell": {"a": 7.056, "b": 8.368, "c": 11.675, "beta": 123.93}, "sites": [["In", "4e", 0.2699, 0.0889, 0.7424], ["Th", "2a", 0, 0, 0], ["Cl", "4e", 0.1497, 0.0379, 0.2662], ["Cl", "4e", 0.2292, 0.7768, 0.5604], ["Cl", "4e", 0.3662, 0.1584, 0.0409]], "relaxed_in": "r²SCAN+rVV10", "starting_structure": "a calculated one from the Alexandria database"}, "ground_state": {"method": "r²SCAN+rVV10", "program": "dft", "energy_above_hull_meV_per_atom": 61, "band_gap_eV": 3.55, "band_gap_with_spin_orbit_eV": 3.53, "magnetic_order": "none"}, "notes_on_the_results": {"notes": ["The remaining notes are on the crystal's structure and ground state.", "The crystal's relaxation moved far from the starting structure.", "The crystal lies 61 meV per atom above another structure of this formula, one built by analogy with a form of In₂ThBr₆, in space group C2/c."], "on_the_method": {"known_error": "In our tests on ten ionic halides to which it gave 4 to 6 eV, HSE06 was 1.1 to 2.6 eV narrower than the measured band gap."}}, "run_times": {"this_property": ["HSE06 single point with band energies, 2 runs (18 atoms): 16 s (8 k-points, bands at 3 k-points) and 33 s (12 k-points, bands at 9 k-points) on 16 vCPUs (Intel Xeon).", "HSE06+SOC single point with band energies (18 atoms, 8 k-points, bands at 3 k-points): 61 s on 32 vCPUs (Intel Xeon).", "Together these used 46 vCPU-minutes."]}}